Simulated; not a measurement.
{"formula": "BaMnO3", "space_group": "P6_3/mmc", "property": "the electronic permittivity and Born charges in a chosen functional, on the same structure", "method": {"name": "the electrons' response, starting from the crystal as relaxed in r²SCAN+U (U = 1.7 eV on Mn)", "program": "our DFT code", "settings": {"functional": "hse06"}, "run_in": "HSE06", "by_quantity": ["birefringence: HSE06, on the structure from r²SCAN+U, of the electrons alone, at long wavelengths; in size", "electronic permittivity: HSE06, on the structure from r²SCAN+U", "refractive index: HSE06, on the structure from r²SCAN+U, of the electrons alone, at long wavelengths"], "in_general": "Perturbation theory in the chosen functional, with no U, gives the electrons' response to a uniform field, with local fields and exchange and correlation. The structure and magnetic order stay the ground state's, so a difference between functionals is the electrons' alone. Against about 20 crystals' measurements, the mean permittivity in PBEsol was typically 10% high, in r²SCAN 4% high and in HSE06 2% off, more at narrow gaps. Our DFT code, or in a repeat VASP, gives the permittivity and the Born charges, and our own scripts impose the crystal's symmetry and the charges' sum rule, and take square roots for the indices."}, "caution": "Some of these results are doubtful; see the notes after them.", "values": {"electronic_permittivity_in_HSE06": 4.54, "refractive_index_in_HSE06": 2.132, "birefringence_in_HSE06": 0.494}, "structure": {"cell": {"a": 5.715, "c": 4.842}, "sites": [["Ba", "2c", "1/3", "2/3", 0.25], ["Mn", "2a", 0, 0, 0], ["O", "6h", 0.8517, 0.7034, 0.25]], "relaxed_in": "r²SCAN+U (U = 1.7 eV on Mn)", "starting_structure": "a calculated one from the Materials Project"}, "notes_on_the_results": {"notes": ["Our DFT code calculated the response to a field by perturbation theory in HSE06, on the structure from r²SCAN+U, in its magnetic order and averaged over that order's domains. The field's k-mesh was a little too coarse. So the response is corrected by half of the change that PBEsol+U shows from that mesh to a converged one, since HSE06's electronic permittivity changed by about that share in our tests. Uncorrected, its mean is 4.52.", "Electronic permittivity ε∞, with the ions held: 3.82 in the plane of a and b and 5.99 along c, with a mean of 4.54. Well below the gap and above the vibrations, the mean gives a refractive index of 2.132, and the birefringence is 0.494, with the higher index for a field along c.", "Born charges in e, as means over directions: Ba +2.99 (principal values +2.62, +3.17 and +3.17), Mn +3.48 (principal values +1.99, +1.99 and +6.48), O −2.16 (principal values −3.04, −2.17 and −1.27)."], "on_the_method": {"caveats": ["Our DFT code calculated the response to a field by perturbation theory in HSE06, on the structure from r²SCAN+U, in its magnetic order and averaged over that order's domains. The field's k-mesh was a little too coarse. So the response is corrected by half of the change that PBEsol+U shows from that mesh to a converged one, since HSE06's electronic permittivity changed by about that share in our tests."]}}, "run_times": {"this_calculation": ["Our DFT code, HSE06 single point (20 atoms, 18 k-points, spin-polarised): 23 s on 16 vCPUs (AMD EPYC).", "Our DFT code, HSE06 DFPT permittivity and Born charges with their ground state (20 atoms, 18 k-points, spin-polarised): 28 min on 32 vCPUs (AMD EPYC).", "Our DFT code, PBEsol+U single point, 2 runs (20 atoms, spin-polarised): 14 s (36 k-points) and 22 s (144 k-points) on 4 vCPUs (AMD EPYC).", "Our DFT code, PBEsol+U single point with band energies, 2 runs (20 atoms, 144 k-points, spin-polarised): 22 s (bands at 4 k-points) and 40 s (bands at 72 k-points) on 16 vCPUs (AMD EPYC).", "Our DFT code, PBEsol+U DFPT permittivity and Born charges with their ground state, 2 runs (20 atoms, spin-polarised): 57 s (18 k-points) and 3.2 min (60 k-points, 240-point k-mesh for the field's response in a reduced basis) on 16 vCPUs (AMD EPYC).", "Together these used 17 vCPU-hours."]}}